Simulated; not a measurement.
{"formula": "Ca3WO6", "space_group": "P2_1/c", "property": "point defect", "of": {"defect": "Cl on O's site", "site": ["O", "4e", 0.2609, 0.7251, 0.4279]}, "method": {"name": "HSE06 supercell at one k-point, with the atoms relaxed from where r²SCAN left them after a search in PBEsol, and corrected for its size, with r²SCAN's changes of energy in a larger supercell of 200 atoms", "program": "VASP 6.6.1, with our DFT code for the band gap and the permittivities, and pydefect 0.10.1 for the correction", "known_error": "Twenty donors' levels were 0.13 eV from measured ones on average, but the eight deeper than 0.1 eV were 0.3 off and the worst 1.2; those tests had no larger supercell and no relaxation in the hybrid."}, "notes": ["Only the nearest neighbours are listed, so longer bonds may be left out. An element's sites are numbered in the order in which the structure lists them.", "In such a compound of W, HSE06's gap may be too wide as well as too narrow, and the levels' depths err with it.", "The remaining notes are on the crystal's structure and ground state.", "A real form can lie above another if it is made at high pressure or temperature. DFT can also misrank two forms, as r²SCAN puts rutile above anatase, and hcp Co above bcc.", "In a wide-gap oxide of Ti, V, Nb, Ta, Mo or W, the gap in r²SCAN is typically 0 to 15% below the measured edge of absorption, by our tests."], "caution": "Some of these results are doubtful; see the notes after them.", "values": {"host_band_gap_eV": 4.74, "stable_charges": [1, 0], "further_charges_may_be_stable": true, "transition_levels": [{"charges": "+1/0", "above_valence_band_eV": null, "below_conduction_band_eV": null}]}, "structure": {"cell": {"a": 5.527, "b": 5.814, "c": 9.693, "beta": 124.47}, "sites": [["Ca", "2a", 0, 0, 0], ["Ca", "4e", 0.2265, 0.0586, 0.7431], ["W", "2d", 0.5, 0, 0.5], ["O", "4e", 0.1658, 0.1755, 0.4496], ["O", "4e", 0.2609, 0.7251, 0.4279], ["O", "4e", 0.3912, 0.0545, 0.2753]], "relaxed_in": "r²SCAN", "starting_structure": "a measured one from the Crystallography Open Database"}, "ground_state": {"method": "r²SCAN", "program": "our DFT code", "energy_above_hull_meV_per_atom": 8, "magnetic_order": "none"}, "notes_on_the_results": {"notes": ["Charges from +1 to −1 were calculated, in a supercell of 80 atoms whose images lie 11.1 Å apart. There, at one mean-value k-point, away from Γ, VASP relaxed 38 defect structures with PBEsol, and then, with r²SCAN, the best at each charge that the defect held. A relaxation stops, often at its first step in the second functional, once it is predicted to gain under 4 meV more in the first or 8 meV in the second, and that gain is counted. One that runs out of steps may have up to 50 meV left. The size correction (after Kumagai and Oba) uses a static permittivity of 19 to 33 by axis. Each of three sites of O had its own search through the charges. The numbers here are for the site O2, on which the defect costs least in r²SCAN, to within 0.05 eV, at a charge of 0.", "VASP then relaxed the perfect cell and two of the defect's structures in HSE06, on the same lattice. The perfect cell's atoms moved by up to 0.01 Å, which gained 0.07 eV, and the defect's structures were given the same moves beforehand. The valence-band top is the perfect cell's highest level, moved by r²SCAN's step from its k-point to the true top. The gap of 4.74 eV is HSE06's by our DFT code on r²SCAN's structure, plus the 0.06 eV by which relaxing widened it at the cell's k-point. These values leave out spin–orbit coupling, which narrows the ground state's gap by 0.07 eV.", "With r²SCAN, VASP also relaxed the states that are stable or nearly so in a larger supercell, of 200 atoms whose images lie 14.8 Å apart, and corrected them likewise. That changed their energies by −0.13 eV at +1 and −0.08 eV at 0. HSE06 wasn't run in that cell, and its energies at those charges are given the same changes.", "As the Fermi level rises through the gap, the defect's charge goes from +1 to 0. (+1/0) isn't settled: at a charge of 0, the study in r²SCAN, with self-interaction taken out, traps its electron, and the hybrid binds it less than that study does, and by under 0.6 eV if at all, starting from a structure from that study. It isn't known whether the defect can turn negative.", "Counting from the valence-band top, the study from r²SCAN's energies, in HSE06's gap of 4.68 eV on r²SCAN's structure, has (+1/0) at 3.85 eV. That study's energy at a charge of 0 isn't plain r²SCAN's, whose self-interaction tends to spread a carrier. The trapped electron's energy is taken from its orbital, as calculated in the same structure without that carrier.", "At a charge of +1, it has 1 W at 2.52 Å, 4 Ca at 2.56 to 2.88 Å and 4 O at 2.86 to 2.97 Å, where O had 1 W at 1.93 Å, 4 Ca at 2.33 to 2.99 Å and 4 O at 2.69 to 2.74 Å, and lies 0.3 Å off the site.", "The defect's own relaxation in HSE06 gained 0.01 eV at +1. With self-interaction taken out, the study in r²SCAN traps an electron 0.83 eV from the conduction-band bottom, at a charge of 0. Methods can differ by half an eV or more on such a carrier, even on one structure.", "At a charge of −1 the extra electrons spread widely from each of the search's usual starting structures that settled in PBEsol, whose conduction band lies too low. So four distorted starting structures were relaxed again at a k-point where that band lies 0.12 eV higher. None gave a settled structure with those electrons localised in the gap. A DX centre isn't ruled out.", "The levels on the other sites are only for information, and are from r²SCAN's energies in the first supercell, counted from HSE06's valence-band top. On O3 it costs 0.22 eV more in mid-gap, and has (+1/0) at 3.92 eV. On O1 it costs 0.40 eV more in mid-gap, and has (+1/0) at 3.75 eV.", "These further numbers aren't settled. A state at a charge of 0 isn't counted, since a carrier is bound less than in r²SCAN with its self-interaction taken out. If it is counted, then by HSE06's own states, at +1 and 0, (+1/0) lies 0.51 eV below the conduction-band bottom.", "No starting structure put a second electron into the first one's distortion, so a state with two may lie lower than any here, which would deepen its level or add one.", "The remaining notes are on the crystal's structure and ground state.", "The crystal lies 8 meV per atom above another structure of this formula, one from the Materials Project in space group R-3."]}, "run_times": {"this_property": ["Our DFT code, r²SCAN single point (20 atoms, 36 k-points): 11 s on 4 vCPUs (Intel Xeon Platinum 8488C).", "Our DFT code, HSE06 single point with band energies (20 atoms, 24 k-points, bands at 6 k-points): 92 s on 16 vCPUs (Intel Xeon).", "Our DFT code, r²SCAN single point with band energies (20 atoms, 72 k-points, bands at 4 k-points): 17 s on 4 vCPUs (Intel Xeon).", "Our DFT code, r²SCAN DFPT Γ-point phonons, permittivity and Born charges with their ground state (20 atoms, 36 k-points, further k-points of its own for the field's response): 55 s on 16 vCPUs (AMD EPYC).", "pydefect, finite-size charge corrections, 57 runs: 1 to 3 s each on 4 vCPUs, summing to 2.0 min.", "Its runs, timed or not, include those on the perfect crystal, and the semilocal search for the defect's structures."]}}